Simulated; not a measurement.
{"formula": "CaSiO3", "space_group": "P2_1/c", "property": "doping limits", "method": {"name": "r²SCAN supercells of the charged native defects, at one k-point, corrected for their size, and set against HSE06's band edges", "program": "VASP 6.6.1, with our DFT code for the band edges and the permittivity, and pydefect 0.10.1 for the correction", "known_error": "Where two crystals' limits differed by 0.75 eV or more, the one with the lower value had reached the higher measured carrier density in 26 of 26 p-type pairs, mostly against three oxides, and 36 of 47 n-type ones, and in wide gaps the limits can be too hopeful by 0.7 eV or more."}, "notes": ["The limits are from vacancies of Ca, Si and O; interstitial Ca, Si and O; the antisites O on Ca, O on Si, Ca on O, Si on O and Si on Ca. Of the sites of O, only three were calculated. Net charges are in brackets, with any spin. With its electrons paired, each is taken at its usual charges, or, if it has none, at growing charges of both signs, up to one that is too great for it, and beyond 4 only as far as its ions' full charges lead. Unpaired electrons are tried where one of those states has a level for them. A listed state needn't be the defect's stable one anywhere in the gap, and at a high charge may include carriers that the host traps beside it. The supercell has 120 atoms, and its images lie 10.2 Å apart. There, at one mean-value k-point, away from Γ, VASP relaxed 142 defect structures with PBEsol, and then, with r²SCAN, each defect's best at each charge that it held. A relaxation stops, often at its first step in the second functional, once it is predicted to gain under 4 meV more in the first or 8 meV in the second, and that gain is counted. One that runs out of steps may have up to 50 meV left. The size correction (after Kumagai and Oba) uses a static permittivity of 6.8 to 7.3 by axis.", "A limit is the Fermi level at which the first of these native defects costs nothing, and says nothing of whether a dopant dissolves or is shallow.", "The remaining notes are on the crystal's structure and ground state.", "The gap in r²SCAN is typically 20 to 30% too narrow, by our tests."], "caution": "Some of these results are doubtful; see the notes after them.", "structure": {"cell": {"a": 7.075, "b": 7.32, "c": 15.417, "beta": 95.51}, "sites": [["Ca", "4e", 0.0289, 0.1246, 0.2527], ["Ca", "4e", 0.2601, 0.6266, 0.5998], ["Ca", "4e", 0.2632, 0.1218, 0.602], ["Si", "4e", 0.2306, 0.1584, 0.9075], ["Si", "4e", 0.2306, 0.5924, 0.9076], ["Si", "4e", 0.4434, 0.6238, 0.3015], ["O", "4e", 0.0346, 0.6392, 0.8494], ["O", "4e", 0.0358, 0.1124, 0.8479], ["O", "4e", 0.2337, 0.1223, 0.0092], ["O", "4e", 0.2369, 0.6278, 0.0099], ["O", "4e", 0.2725, 0.1242, 0.39], ["O", "4e", 0.2997, 0.6238, 0.2144], ["O", "4e", 0.3299, 0.1253, 0.201], ["O", "4e", 0.4063, 0.6967, 0.8644], ["O", "4e", 0.4076, 0.0556, 0.8642]], "relaxed_in": "r²SCAN", "starting_structure": "a measured one from the Crystallography Open Database"}, "values": {"host_band_gap_eV": 6.71, "p_type_limit_above_valence_band_eV": 1.03, "n_type_limit_below_conduction_band_eV": null, "growth_for_these_limits": "the best for each doping", "are_only_lower_bounds": true}, "ground_state": {"method": "r²SCAN", "program": "our DFT code", "energy_above_hull_meV_per_atom": 0, "magnetic_order": "none"}, "notes_on_the_results": {"notes": ["Aligned by the mean electrostatic potential, HSE06's valence-band top lies 0.81 eV below r²SCAN's, and its conduction-band bottom 0.30 eV above r²SCAN's, whose gap is 5.60 eV with the supercell's settings. The chemical potentials are bounded by the crystal's competing phases, calculated in our DFT code with r²SCAN at 0 K, and by O₂ at 1000 K and 1 bar, with free energies from CODATA and the NIST-JANAF tables. Any lower form of its own formula is ignored.", "p-type limit: 1.03 eV, counted from the valence-band top into the gap. With the Fermi level there, interstitial Ca (2+) costs nothing. This is in the growth that favours p-type doping most, with chemical potentials, counted from the elements at 0 K, of −6.22 eV for Ca, −6.86 eV for Si and −1.10 eV for O, in equilibrium with O₂ gas at 1000 K and 1 bar and solid SiO₂ from the Materials Project.", "In that growth, with the Fermi level at the valence-band top, the formation energies, in the order in which the donors would pin it, are −2.06 eV for interstitial Ca (2+), −1.95 eV for the O vacancy (2+), −1.65 eV for Si on Ca (2+), −2.36 eV for interstitial Si (4+), −1.58 eV for Ca on O (4+), 0.58 eV for interstitial Si (3+, spin 1/2), 1.35 eV for Si on O (5+, spin 1/2), 1.73 eV for Si on O (6+), 1.37 eV for Ca on O (3+, spin 1/2), 2.64 eV for Si on O (4+), 4.44 eV for Si on O (3+, spin 1/2), 3.25 eV for Ca on O (2+), 2.57 eV for Si on Ca (+, spin 1/2), 2.86 eV for the O vacancy (+, spin 1/2), 6.95 eV for O on Si (2+), 7.62 eV for Si on O (2+), 4.29 eV for interstitial Ca (+, spin 1/2), 6.27 eV for O on Si (+, spin 3/2), 6.35 eV for O on Ca (+, spin 1/2), 8.69 eV for Ca on O (+, spin 1/2) and 11.44 eV for Si on O (+, spin 1/2). Where a defect costs more at a greater charge, by these energies it never takes that charge with the Fermi level in the gap. For a lower form of Si on O (6+) there is only a rough estimate from PBEsol, by which it would pin the Fermi level later. Interstitial Ca (2+) has 6 O at 2.19 to 2.51 Å.", "n-type limit: not settled, since the whole cell rearranged around one form of O on Ca (4−), which might pin first. The structures that did settle put it at 0.60 eV or more, counted from the conduction-band bottom into the gap. With the Fermi level at that value, the Ca vacancy (2−) costs nothing. This is with chemical potentials, counted from the elements at 0 K, of −2.19 eV for Ca, 0.00 eV for Si and −4.73 eV for O, in equilibrium with elemental Si and solid Ca₈Si₅O₁₈ from the Materials Project.", "In that growth, with the Fermi level at the conduction-band bottom, the formation energies, in the order in which the acceptors would pin it, are −1.21 eV for the Ca vacancy (2−), −0.72 eV for interstitial O (2−), 0.04 eV for O on Ca (4−), 1.37 eV for the Si vacancy (4−), 0.89 eV for Si on O (2−), 2.16 eV for O on Ca (3−, spin 1/2), 4.49 eV for O on Si (6−), 4.63 eV for O on Si (5−, spin 1/2), 3.35 eV for the Si vacancy (3−, spin 1/2), 5.90 eV for O on Si (4−), 8.29 eV for Ca on O (4−), 2.13 eV for Si on O (−, spin 1/2), 7.06 eV for Ca on O (3−, spin 1/2), 4.95 eV for O on Ca (2−), 5.07 eV for Ca on O (2−), 7.87 eV for O on Si (3−, spin 1/2), 2.92 eV for interstitial O (−, spin 1/2), 3.65 eV for the Ca vacancy (−, spin 1/2), 9.80 eV for O on Si (2−), 5.03 eV for Ca on O (−, spin 1/2), 8.91 eV for O on Ca (−, spin 1/2) and 13.36 eV for O on Si (−, spin 1/2). Where a defect costs more at a greater charge, by these energies it never takes that charge with the Fermi level in the gap. For a lower form of O on Si (6−) there is only a rough estimate from PBEsol, by which it would pin the Fermi level later. Around the Ca vacancy (2−), its 7 nearest O (at first 2.34 to 2.60 Å away) move by up to 0.3 Å outwards.", "HSE06 often falls short in a gap this wide. DD-RSH-CAM, a hybrid whose exact exchange follows the crystal's screening in r²SCAN, puts the band edges 9.1 eV apart, by our DFT code and without spin–orbit coupling. In oxides that is often 0.5 eV or more too wide. With its edges in place of HSE06's, the same defects would give a p-type limit of 2.77 eV. That can't be trusted across so large a difference, but the limits from HSE06 are probably too hopeful.", "O on Ca (2+), O on Si (4+) and O on Si (3+) are left out, since each doesn't hold that charge here, and takes electrons from the valence band or from distant atoms. Si on O (4−) and Si on O (3−) are left out, since each doesn't hold that charge here, and gives electrons to the conduction band or to distant atoms. Whether a defect holds a charge was tested only in PBEsol or r²SCAN, so a state that is left out might be held with the Fermi level between r²SCAN's band edge and HSE06's. One of the runs for each of O on Si (2+), Ca on O (4+) and O on Ca (4−) gave no usable energy, so a cheaper form may have been missed. A hole or an electron in a wide orbital that is made of a band's own states is taken to move with that band's edge from r²SCAN to HSE06. The formation energies above include that change, which is 0.30 eV for interstitial Ca (+, spin 1/2) and 0.81 eV for O on Ca (+, spin 1/2).", "A self-trapped hole in the perfect crystal, which isn't counted here, costs nothing with the Fermi level 1.19 eV above the valence-band top, so by this method it pins the Fermi level there first."]}, "run_times": {"this_property": ["Our DFT code, r²SCAN single point (60 atoms, 18 k-points): 12 s on 16 vCPUs (AMD EPYC).", "Our DFT code, HSE06 single point with band energies (60 atoms, 8 k-points, bands at 1 k-point): 2.9 min on 32 vCPUs (AMD EPYC).", "Our DFT code, r²SCAN single point with band energies (60 atoms, 24 k-points, bands at 4 k-points): 21 s on 16 vCPUs (AMD EPYC).", "Our DFT code, r²SCAN DFPT Γ-point phonons, permittivity and Born charges with their ground state (60 atoms, 18 k-points, further k-points of its own for the field's response): 5.3 min on 16 vCPUs (AMD EPYC).", "pydefect, finite-size charge corrections, 182 runs: 2 to 4 s each on 4 vCPUs, summing to 8.4 min.", "Our DFT code, r²SCAN DFPT permittivity and Born charges with their ground state (60 atoms, 18 k-points, further k-points of its own for the field's response): 50 s on 16 vCPUs (AMD EPYC).", "Our DFT code, RPA@r²SCAN dielectric matrix at one q-point with its ground state (60 atoms, 2 k-points, 3,315 empty bands, 100 eV screening cutoff): 8.2 min on 16 vCPUs (AMD EPYC).", "Our DFT code, DD-RSH-CAM single point (60 atoms, 8 k-points): 3.6 min on 32 vCPUs (AMD EPYC).", "Our DFT code, DD-RSH-CAM's screened stand-in single point with band energies (60 atoms, 8 k-points, bands at 1 k-point): 3.6 min on 32 vCPUs (AMD EPYC).", "Its runs, timed or not, include those on the perfect crystal, and any on an element, but not those behind its hull of competing phases."]}}